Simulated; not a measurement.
{"material": "α-In₂Se₃-type Al₂Se₃ (fourfold side up) on α-In₂Se₃-type Al₂Se₃ (fourfold side down), antiparallel", "series": ["One layer on α-In₂Se₃-type Al₂Se₃ (fourfold side down), antiparallel, on a common lattice: the upper layer changes", "α-In₂Se₃-type Al₂Se₃ (fourfold side up) on one layer, antiparallel, on a common lattice: the lower layer changes", "Bilayers of one compound, of α-In₂Se₃'s type, in which one layer is the mirror image of the other: the compound changes"], "method": "Plane-wave PAW DFT in VASP, with static nuclei and a dipole correction, for a free-standing stack. It's relaxed in r²SCAN+rVV10 at 380 eV and 12×12 k-points, and again in each of rev-vdW-DF2, optB86b-vdW and LDA, on that method's own lattice. The lattice is the lone layer's. HSE06-D3(BJ) gives single points on the r²SCAN+rVV10 structures, at 350 eV and 9×9 k-points. Levels are generalised Kohn–Sham ones, on the mesh and the lines of symmetry, or for HSE06 on its mesh and at the main method's edges and valleys. Spin–orbit coupling is left out unless it's named, and starts with spin were tried in r²SCAN+rVV10. Each layer's type of structure is assumed, and it may never have been made in that form. The whole upper layer is shifted along the cell's long diagonal, and at each shift only its mean place in the plane is held. Each stacking keeps its symmetry, which in the hollows is threefold. Barriers and stresses are read from a Fourier series through those energies and slopes. Real bilayers switch by moving their walls, so the barrier gives no coercive field. The FFT grids are set by hand, so that compared runs share them, and VASP warns wherever one is under its accurate size.", "definitions": "In the eclipsed stacking the facing anions lie over each other, and the hollow ones are a third and two thirds of the cell's long diagonal from it. A stacking's letters are its planes' sites from the bottom, with capitals for the anions and a space between layers. Two layers are parallel if the sites run the same way from the first plane of each to its second. The binding energy is against the layers alone on the same lattice, per area of one interface, and a spacing is between the facing planes of atoms. The potential's step is the electrostatic potential in the vacuum above less that below, and so is positive where the dipole points up. An electron's vacuum level is that much higher below than above. The polarisation is the dipole per area, which is ε₀ times the step. The moved electrons are those that cross the middle of a gap as the layers are put together.", "known_errors": ["Against measurements, r²SCAN+rVV10's mean absolute error, as a share of their mean, is 16% for the steps of BN's and four dichalcogenides' parallel stacks of 2 to 6 layers (chiefly Wang et al., arXiv:2108.07659, and Cao et al., arXiv:2407.20303; 14 values, mostly too low; 18% in changes between like cases, with 13 of 16 the right way; mark met); 2.8% for a BN bilayer's steps up to 1.7 GPa (arXiv:2609.30491; 5 values, mostly too high; 13% in changes between like cases, with 10 of 10 the right way; mark met); 6% for the splittings at K between the layers of WSe₂ (2 values; 36% in changes between like cases, with 1 of 1 the right way; mark met); 7% for bilayers' shear modes (10 values, mostly too low; 29% in changes between like cases, with 4 of 4 the right way; mark met); 6% for their breathing modes (7 values, mostly too low; 48% in changes between like cases, with 5 of 5 the right way; mark met); 51% for a shear wall's width in WS₂ (Weston et al., arXiv:1911.12664, who don't define it; 1 value, too high; mark missed); 0.3% for hexagonal layers' lattice constants, against their bulk crystals' (11 values, mostly too high; 2.2% in changes between like cases, with 53 of 53 the right way; mark met); 1.6% for the distances between layers' middles, against their bulk crystals' (13 values, mostly too high; 3.4% in changes between like cases, with 67 of 67 the right way; mark met). The marks are our own, and were set beforehand.", "Barriers and binding energies weren't checked against measurements. In an early sample of these bilayers, the bridge's energy differs from the RPA's by 6% (40 cases, and 30% at worst) in r²SCAN+rVV10, and by 77% (40 cases, mostly above, and 124% at worst) in HSE06-D3(BJ). Neither the RPA nor HSE06-D3(BJ) has its own spacings, on which that energy depends steeply.", "The LDA has no long-range dispersion. Its binding energies in an early sample of bilayers differ from r²SCAN+rVV10's by 34% (144 cases, mostly below, and 50% at worst).", "In an early sample, Quantum ESPRESSO differs from VASP by 7% (47 cases, mostly below, and at worst −9.9 against +1.9 mV) in the step, and 11% (56 cases, mostly below, and 18% at worst) in the bridge's energy. Each such percentage is the sum of the differences' sizes over the sum of the values'. A later case can differ by more than the sample's worst.", "A Janus layer's own step differs between the codes through Quantum ESPRESSO's potentials, which were made for PBE. In one MoSSe layer its step is 11% under VASP's with PseudoDojo's and 5% over with SG15's, while harder potentials move VASP's by under 2%.", "Band edges and gaps weren't checked against measurements. These methods' gaps, HSE06's included, are usually under a free layer's quasiparticle gap.", "Sliding needn't be the easiest way out of a hollow, since a layer of this type can also change into its β form. "], "layers_from_the_bottom": [{"layer": "α-In₂Se₃-type Al₂Se₃ (fourfold side down)", "structure": "of α-In₂Se₃'s type", "r²SCAN+rVV10": {"own_lattice_constant_A": 3.748, "strain_percent": 0.0, "size_of_its_own_step_V": 1.949}}, {"layer": "α-In₂Se₃-type Al₂Se₃ (fourfold side up)", "structure": "of α-In₂Se₃'s type", "r²SCAN+rVV10": {"own_lattice_constant_A": 3.748, "strain_percent": 0.0, "size_of_its_own_step_V": 1.949}}], "symmetry": "The two hollow stackings are each other's mirror images, with the same energy and opposite dipoles. So only the first is listed, and the bridge and the eclipsed stacking have no vertical dipole.", "lattice_constant_A": {"r²SCAN+rVV10": 3.748, "rev-vdW-DF2": 3.765, "optB86b-vdW": 3.761, "LDA": 3.711}, "binding_energy_in_the_lower_hollow_meV_per_A2": {"r²SCAN+rVV10": 15.6, "LDA": 8.82}, "stackings": {"first hollow": {"sites": "AbBcA BaCcB", "spacing_A": {"r²SCAN+rVV10": 3.311, "rev-vdW-DF2": 3.224, "optB86b-vdW": 3.234, "LDA": 3.133}, "potential's_step_mV": {"r²SCAN+rVV10": 16.6, "rev-vdW-DF2": 26.3, "optB86b-vdW": 24.4, "LDA": 29.3, "HSE06-D3(BJ)": 13.0}, "upward_force_left_on_the_upper_layer_eV_per_A_per_cell": {"HSE06-D3(BJ)": -0.091}, "electrons_moved_up_1e12_per_cm2": {"r²SCAN+rVV10": [-0.37]}, "rise_of_the_mean_potential_at_the_atoms_between_the_layers_mV": {"r²SCAN+rVV10": 14.0, "rev-vdW-DF2": 23.2, "rev-vdW-DF2 with spin–orbit coupling": 23.4, "optB86b-vdW": 21.5, "LDA": 25.6, "HSE06": 10.9}, "shear_mode_of_rigid_layers_per_cm": {"r²SCAN+rVV10": 13.4, "optB86b-vdW": 13.6, "LDA": 13.7}, "breathing_mode_of_rigid_layers_per_cm": {"r²SCAN+rVV10": 26.1, "rev-vdW-DF2": 26.3, "optB86b-vdW": 26.1, "LDA": 25.6}, "gap_eV": {"r²SCAN+rVV10": 1.955, "rev-vdW-DF2": 1.581, "rev-vdW-DF2 with spin–orbit coupling": 1.527, "optB86b-vdW": 1.591, "LDA": 1.418, "HSE06": 2.327}, "valence_and_conduction_edges_against_the_vacuum_above_eV": {"r²SCAN+rVV10": [-4.876, -2.921], "rev-vdW-DF2": [-4.844, -3.263], "rev-vdW-DF2 with spin–orbit coupling": [-4.792, -3.264], "optB86b-vdW": [-4.794, -3.204], "LDA": [-4.761, -3.343], "HSE06": [-5.124, -2.798]}, "their_places": {"r²SCAN+rVV10": ["0.24 of the way from Γ to M, with 59% and 41% on the layers from the bottom", "M, with 27% and 73% on the layers from the bottom"], "rev-vdW-DF2 with spin–orbit coupling": ["Γ, with 62% and 38% on the layers from the bottom", "M, with 26% and 74% on the layers from the bottom"], "HSE06": ["0.24 of the way from Γ to M, with 56% and 44% on the layers from the bottom", "M, with 30% and 70% on the layers from the bottom"]}}, "bridge": {"sites": "midway between the hollows", "energy_over_the_first_hollow_meV_per_cell": {"r²SCAN+rVV10": 13.83, "LDA": 14.1, "HSE06-D3(BJ)": 25.01}, "spacing_A": {"r²SCAN+rVV10": 3.446, "LDA": 3.262}, "upward_force_left_on_the_upper_layer_eV_per_A_per_cell": {"HSE06-D3(BJ)": -0.093}}, "eclipsed": {"sites": "AbBcA AcBbA", "energy_over_the_first_hollow_meV_per_cell": {"r²SCAN+rVV10": 68.39, "LDA": 58.06, "HSE06-D3(BJ)": 109.19}, "spacing_A": {"r²SCAN+rVV10": 3.937, "rev-vdW-DF2": 3.861, "optB86b-vdW": 3.859, "LDA": 3.835}, "upward_force_left_on_the_upper_layer_eV_per_A_per_cell": {"HSE06-D3(BJ)": -0.073}}}, "sliding_between_the_hollows": {"change_in_the_step_from_the_first_to_the_second_mV": {"r²SCAN+rVV10": -33.1, "rev-vdW-DF2": -52.7, "optB86b-vdW": -48.7, "LDA": -58.6, "HSE06-D3(BJ)": -26.0}, "half_the_change_in_polarisation_pC_per_m": {"r²SCAN+rVV10": 0.147, "rev-vdW-DF2": 0.233, "optB86b-vdW": 0.216, "LDA": 0.259, "HSE06-D3(BJ)": 0.115}, "methods_agree_on_that_change's_sign": "yes", "barrier_from_the_lower_hollow_meV_per_cell": {"r²SCAN+rVV10": 13.83, "LDA": 14.1}, "barrier_from_the_lower_hollow_meV_per_A2": {"r²SCAN+rVV10": 1.137, "LDA": 1.182}, "largest_shear_stress_out_of_the_lower_hollow_MPa": {"r²SCAN+rVV10": 262.0, "LDA": 278.0}}, "lone_wall_between_opposite_domains": {"model": "These are worked out from each method's sliding curve and the layer's stiffness, by the continuum Frenkel–Kontorova model of two flat sheets that share the strain, and not from a cell with a wall in it. A shear wall runs along the slip, and a tensile one across it. The width is the slip over its steepest gradient.", "layer's_C11_and_C12_N_per_m": {"r²SCAN+rVV10": [108.7, 34.4], "rev-vdW-DF2": [98.8, 30.3], "optB86b-vdW": [99.7, 30.5], "LDA": [102.8, 31.6]}, "shear_wall's_energy_eV_per_nm": {"r²SCAN+rVV10": 0.748, "optB86b-vdW": 0.74, "LDA": 0.729}, "shear_wall's_width_nm": {"r²SCAN+rVV10": 4.89, "optB86b-vdW": 4.52, "LDA": 4.65}, "tensile_wall's_energy_eV_per_nm": {"r²SCAN+rVV10": 1.279, "optB86b-vdW": 1.257, "LDA": 1.239}, "tensile_wall's_width_nm": {"r²SCAN+rVV10": 8.36, "optB86b-vdW": 7.67, "LDA": 7.89}}, "r²SCAN+rVV10_along_the_long_diagonal": {"shift_from_the_eclipsed_stacking_A": [0.0, 1.082, 2.164, 2.705, 3.246], "energy_meV_per_cell": [68.39, 40.82, 0.0, 7.9, 13.83], "spacing_A": [3.937, 3.629, 3.311, 3.419, 3.446], "potential's_step_mV": [0.0, 5.5, 16.6, 11.0, 0.0]}, "r²SCAN+rVV10_structure_in_the_first_hollow": {"cell_A": [[3.2459, -1.874, 0.0], [3.2459, 1.874, 0.0], [0.0, 0.0, 30.0]], "fractional_positions": {"Se": "0.0000 0.0000 0.2379; 0.3333 0.3333 0.3518; 0.0000 0.0000 0.4448; 0.3333 0.3333 0.5552; 0.6667 0.6667 0.6482; 0.3333 0.3333 0.7621", "Al": "0.3333 0.3333 0.2751; 0.6667 0.6667 0.4046; 0.0000 0.0000 0.5954; 0.6667 0.6667 0.7249"}}, "run_times": ["r²SCAN+rVV10 relaxation in VASP, 3 runs (5 atoms): 71 to 246 s each on 8 vCPUs (AMD EPYC, Intel Xeon).", "r²SCAN+rVV10 relaxation in VASP, 8 runs (5 to 10 atoms): 211 to 938 s each on 16 vCPUs (AMD EPYC, Intel Xeon).", "r²SCAN+rVV10 single point and bands in VASP (10 atoms): 145 s on 16 vCPUs (AMD EPYC).", "r²SCAN+rVV10 single points in VASP (10 atoms): 631 s on 16 vCPUs (AMD EPYC).", "rev-vdW-DF2 relaxation in VASP, 6 runs (5 to 10 atoms): 55 to 286 s each on 8 vCPUs (AMD EPYC).", "rev-vdW-DF2 relaxation in VASP, 3 runs (10 atoms): 195 to 433 s each on 16 vCPUs (AMD EPYC).", "rev-vdW-DF2 single point and bands in VASP (10 atoms): 84 s on 16 vCPUs (AMD EPYC).", "rev-vdW-DF2 single point and bands with spin–orbit coupling in VASP (10 atoms): 211 s on 32 vCPUs (AMD EPYC).", "rev-vdW-DF2 single points in VASP (10 atoms): 455 s on 8 vCPUs (Intel Xeon).", "optB86b-vdW relaxation in VASP, 6 runs (5 to 10 atoms): 52 to 290 s each on 8 vCPUs (AMD EPYC).", "optB86b-vdW relaxation in VASP, 3 runs (10 atoms): 220 to 329 s each on 16 vCPUs (AMD EPYC, Intel Xeon).", "optB86b-vdW single point and bands in VASP (10 atoms): 68 s on 16 vCPUs (AMD EPYC).", "optB86b-vdW single points in VASP (10 atoms): 395 s on 8 vCPUs (Intel Xeon).", "LDA relaxation in VASP, 6 runs (5 to 10 atoms): 27 to 158 s each on 8 vCPUs (AMD EPYC).", "LDA relaxation in VASP, 3 runs (10 atoms): 184 to 367 s each on 16 vCPUs (AMD EPYC).", "LDA single point and bands in VASP (10 atoms): 73 s on 16 vCPUs (Intel Xeon).", "LDA single points in VASP (10 atoms): 280 s on 8 vCPUs (AMD EPYC).", "HSE06-D3(BJ) single point in VASP, 3 runs (10 atoms): 661 to 1,810 s each on 32 vCPUs (AMD EPYC).", "r²SCAN+rVV10 single points with spin in VASP (10 atoms): 378 s on 16 vCPUs (Intel Xeon).", "r²SCAN+rVV10 single points of the layers, together and alone, in VASP (10 atoms): 192 s on 16 vCPUs (AMD EPYC)."]}